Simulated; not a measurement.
{"formula": "SrRuCuGe2", "space_group": "I-4m2", "property": "orbital make-up of the electronic states", "method": {"name": "r²SCAN, with Löwdin's projections of the states", "program": "our DFT code", "known_error": "In our tests on 61 crystals, our DFT code and VASP agreed within 0.05 eV on a centre and 1 point on a share nine times in ten, but another choice of orbitals often changes a share by 10 to 60% of itself, and typically moves a centre by 0.1 eV, or by 0.3 for an early metal's d and 0.7 for a metal's p."}, "notes": ["Our DFT code projects the states on free atoms' orbitals, made orthogonal by Löwdin's method, and our own script averages over energy, so counts and shares are approximate.", "A shell's centre is the mean energy of the middle 80% of its filled states, over all its element's atoms, and its marks are the means around their 10% and 90% points. Its count includes its share of the bonds, so a formally empty shell has one too.", "Energies are from the Fermi level, and states are counted down to −12 eV, or −17 for Ge 4s and Ge 4p. A shell may have gaps between its marks, so its centre is a mean and needn't be a level. Weight in a distant band can pull a mark far out, and the centre too.", "Densities of states are of both spins, and are converged to about 5%, except beside narrow peaks and in dips. Those at the Fermi level are averaged over about 0.1 eV, so beside a steep edge they take in its tail.", "The rest of the states lies in shells that aren't named, such as most elements' outer s, or in no orbital, as between the atoms. Most metals' empty p shells aren't projected on, so their neighbours' counts and shares take in part of that weight.", "The empty d shell of Sr is projected on for the shares, and not for the counts.", "The d shell of Sr is wide enough to take in part of the neighbours' states, so its weight at the Fermi level can be too high."], "values": {"filled_shells": {"Ru 4d": {"electrons_per_atom": 7.6, "centre_eV": -2.4, "lower_mark_eV": -4.8, "upper_mark_eV": -0.6}, "Cu 3d": {"electrons_per_atom": 9.7, "centre_eV": -3.67, "lower_mark_eV": -4.5, "upper_mark_eV": -2.6}, "Ge 4s": {"electrons_per_atom": 1.5, "centre_eV": -9.0, "lower_mark_eV": -10.2, "upper_mark_eV": -4.1}, "Ge 4p": {"electrons_per_atom": 3.2, "centre_eV": -3.19, "lower_mark_eV": -5.3, "upper_mark_eV": -0.8}}, "states_at_the_fermi_level_per_eV_per_atom": 0.63, "mean_states_per_eV_per_atom_in_ranges_from_the_fermi_level": {"−1.5 to 0 eV": 0.5, "−0.3 to 0 eV": 0.56, "0 to 0.3 eV": 0.61, "0 to 1.5 eV": 0.49}, "shares_at_the_fermi_level_percent": {"Ru 4d": 43, "Ge 4p": 27, "Sr 4d": 12, "Cu 3d": 8, "Ge 4s": 2, "the rest": 8}, "states_at_the_fermi_level_per_eV_per_atom_of_its_element": {"Sr 4d": 0.38, "Ru 4d": 1.34, "Cu 3d": 0.24, "Ge 4s": 0.038, "Ge 4p": 0.42}}, "structure": {"cell": {"a": 4.119, "c": 11.206}, "sites": [["Sr", "2a", 0, 0, 0], ["Ru", "2c", 0, 0.5, 0.25], ["Cu", "2d", 0, 0.5, 0.75], ["Ge", "4e", 0, 0, 0.3673]], "relaxed_in": "r²SCAN", "starting_structure": "a calculated one from the Open Quantum Materials Database"}, "ground_state": {"method": "r²SCAN", "program": "our DFT code", "energy_above_hull_meV_per_atom": 81, "magnetic_order": "none"}, "notes_on_the_results": {"notes": ["Within 1.5 eV of the Fermi level the density of states, per eV and atom and averaged over about 0.1 eV, is highest (1.03) at the lower end of that range. Within 1.5 eV of the Fermi level it is lowest (0.28) at +1.30 eV."]}, "run_times": {"this_property": ["Our DFT code, r²SCAN single point with density of states, 2 runs (5 atoms, 9×9×9 k-mesh, 17×17×17 k-mesh for the density of states): 53 to 72 s each on 4 vCPUs (AMD EPYC).", "Of these, the runs added for the analysis of the shells (methods run: r²SCAN) used 4.8 vCPU-minutes.", "Of these, the runs added for the analysis of the Fermi level (methods run: r²SCAN) used 3.5 vCPU-minutes.", "A calculation may also rest on runs that weren't added for it."]}}